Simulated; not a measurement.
{"formula": "C7H6Cl2OS", "space_group": "P2_12_12_1", "property": "effective masses", "method": {"name": "r²SCAN+rVV10 without spin–orbit coupling or phonons, as the bare bands' conductivity masses, averaged over each edge's carriers at 300 K", "program": "The DFT code and BoltzTraP2 26.3.1"}, "notes": ["A carrier's mass is the harmonic mean over directions.", "The distance to the next band is the least at one k-point, among the states within 0.1 eV of the edge.", "Values are capped at 50 mₑ. A heavier mass is only rough, and the interpolation's noise can make it far too light.", "Coordinates of k are in the reciprocal axes of the conventional cell.", "The remaining notes are on the crystal's structure and ground state.", "In a crystal of molecules, the gap in r²SCAN+rVV10 was typically 35 to 45% narrower than by G₀W₀ in our tests."], "caution": "Some of these results are doubtful; see the notes after them.", "values": {"electron_mass_mₑ": 3.0, "electron_masses_by_direction_mₑ": {"along c": 1.8, "along b": 3.8, "along a": 6.0}, "electron_density_of_states_mass_mₑ": 4.2, "effective_density_of_conduction_states_at_300_K_per_cm3": 2.2e+20, "conduction_bottom_at": "near k = (0.37, 0, 0)", "distance_to_the_next_conduction_band_eV": 0.0, "hole_mass_mₑ": 4.3, "hole_masses_by_direction_mₑ": {"along a": 2.0, "along b": 5.3, "along c": "over 50"}, "hole_density_of_states_mass_mₑ": 5.3, "effective_density_of_valence_states_at_300_K_per_cm3": 3.1e+20, "valence_top_at": "zone-boundary point k = (0.5, 0, 0.5)", "distance_to_the_next_valence_band_eV": 0.0}, "structure": {"cell": {"a": 4.491, "b": 9.126, "c": 20.335}, "sites": [["C", "4a", 0.0444, 0.1195, 0.4124], ["C", "4a", 0.0657, 0.8543, 0.4232], ["C", "4a", 0.1526, 0.9937, 0.4426], ["C", "4a", 0.1343, 0.34, 0.1286], ["C", "4a", 0.156, 0.605, 0.1391], ["C", "4a", 0.2244, 0.4817, 0.2898], ["C", "4a", 0.2395, 0.4653, 0.1595], ["H", "4a", 0.1141, 0.2265, 0.4294], ["H", "4a", 0.0636, 0.3922, 0.2879], ["H", "4a", 0.1527, 0.7585, 0.448], ["H", "4a", 0.1262, 0.5894, 0.2827], ["H", "4a", 0.2106, 0.2331, 0.1446], ["H", "4a", 0.248, 0.701, 0.1631], ["O", "4a", 0.0825, 0.209, 0.7676], ["S", "4a", -0.0008, 0.551, 0.7256], ["Cl", "4a", 0.0876, 0.5219, 0.8668], ["Cl", "4a", 0.1001, 0.9884, 0.0076]], "relaxed_in": "r²SCAN+rVV10", "starting_structure": "a measured one from the Crystallography Open Database"}, "ground_state": {"method": "r²SCAN+rVV10", "program": "dft", "energy_above_hull_meV_per_atom": 262, "magnetic_order": "none"}, "notes_on_the_results": {"notes": ["Holes, whose edge lies at the zone-boundary point k = (0.5, 0, 0.5): 2.00 mₑ along a, 5.26 along b and 780 along c, with a harmonic mean of 4.33. Their density-of-states mass, with all bands and valleys, is 5.31 mₑ. Two bands meet at the edge, to within 5 meV.", "HSE06 puts the valence top at zone-boundary point k = (0.5, 0, 0), so the holes' masses may differ from these.", "The remaining notes are on the crystal's structure and ground state.", "Its volume ends 6% smaller than in the measured structure from which it began. The calculation leaves out thermal and zero-point expansion."], "on_the_method": {"known_error": "We have no test on crystals of molecules or on bands as narrow as its electrons' and holes', whose masses depend strongly on the functional, and whose real carriers often hop as small polarons."}}, "run_times": {"this_property": ["r²SCAN+rVV10 single point with band energies, 7 runs (68 atoms, 12 k-points): from 20 s (bands at 2 k-points) to 6.0 min (bands at 320 k-points) on 16 vCPUs (Intel Xeon), summing to 19 min.", "BoltzTraP2, band interpolation and Boltzmann transport (68 atoms, 12 bands, 351 irreducible k-points): 8 s on 4 vCPUs (AMD EPYC).", "Together these used 5.2 vCPU-hours."]}}